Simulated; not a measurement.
{"material": "amorphous Sb₅₅In₁₃Se₃₂", "nominal_atomic_percent": {"In": 13.0, "Sb": 55.0, "Se": 32.0}, "how_its_cells_were_made": "A learned potential (a NEP) cooled 6 melts of about 100 atoms (starting temperature 1200 K) at 2.1 K/ps, under 0.3 GPa, and another, PET-MAD, annealed them. VASP, in r²SCAN+rVV10 without spin, then relaxed each glass's atoms and volume at 0 K. The melts were cooled under a load, which was chosen to bring six trial glasses near their measured densities. So fast a quench leaves more disorder than a real glass has, and the composition may really crystallise or unmix.", "remarks": ["Some of these results are doubtful; see the notes after them."], "cell": "Number 4 of 5. One cell's values scatter about the glass's.", "atoms_in_the_cell": {"In": 13, "Sb": 55, "Se": 32}, "structure": {"method": "A learned potential's quench, last relaxed in r²SCAN+rVV10 by our DFT code.", "cubic_cell_side_angstrom": 14.458, "positions_angstrom": {"In": [[12.71, 3.54, 11.64], [4.73, 12.76, 5.04], [10.23, 5.03, 13.7], [10.2, 1.99, 3.77], [10.23, 0.75, 9.7], [10.04, 10.23, 10.42], [7.52, 9.68, 6.75], [3.85, 8.65, 6.03], [0.82, 1.4, 3.32], [12.91, 0.59, 6.19], [4.74, 8.87, 9.46], [9.21, 7.52, 2.71], [11.85, 10.51, 13.84]], "Sb": [[1.73, 11.93, 8.0], [1.13, 10.48, 10.91], [14.04, 6.68, 4.72], [13.26, 11.88, 3.1], [3.95, 3.15, 3.59], [1.3, 7.61, 0.95], [12.08, 5.22, 3.25], [11.59, 8.55, 7.38], [4.74, 3.29, 11.71], [11.91, 11.33, 5.71], [5.85, 13.11, 13.51], [9.1, 12.81, 11.39], [9.99, 0.87, 0.02], [0.44, 3.84, 9.29], [9.49, 12.86, 5.27], [3.08, 8.52, 11.7], [0.4, 9.53, 6.96], [8.03, 12.33, 7.74], [1.65, 5.43, 3.07], [7.53, 4.93, 9.32], [2.43, 12.66, 12.23], [13.59, 8.67, 2.68], [11.18, 3.89, 7.38], [3.92, 3.56, 0.67], [0.28, 14.22, 10.96], [14.39, 9.39, 13.33], [4.83, 6.55, 0.49], [7.35, 4.51, 12.22], [5.41, 13.56, 2.36], [4.43, 3.11, 7.12], [3.11, 10.04, 1.55], [6.42, 1.58, 3.34], [6.64, 2.6, 0.67], [6.29, 12.5, 10.64], [13.0, 5.93, 8.17], [2.88, 1.09, 13.82], [1.7, 3.79, 6.61], [13.17, 7.43, 11.63], [3.89, 0.59, 8.46], [9.8, 5.91, 4.98], [5.73, 5.4, 4.23], [4.63, 4.95, 9.35], [7.33, 9.21, 13.35], [12.66, 14.1, 0.06], [14.43, 1.54, 13.18], [2.63, 14.14, 1.78], [7.79, 11.01, 3.05], [4.63, 10.4, 13.54], [1.34, 6.34, 10.71], [13.55, 5.45, 13.71], [7.14, 5.29, 1.65], [1.26, 11.96, 0.4], [8.38, 11.84, 14.01], [6.02, 1.11, 10.33], [1.86, 12.58, 5.16]], "Se": [[12.53, 9.93, 9.33], [9.29, 8.42, 8.57], [1.72, 9.96, 4.65], [11.56, 7.56, 1.35], [12.92, 0.08, 3.46], [8.42, 3.71, 4.72], [12.22, 12.74, 12.32], [4.16, 10.87, 7.78], [9.14, 14.45, 2.47], [1.97, 7.62, 7.65], [5.59, 6.47, 12.46], [3.94, 7.25, 3.76], [10.3, 8.77, 12.59], [6.31, 14.02, 6.71], [9.34, 9.53, 4.66], [11.08, 11.46, 1.74], [10.16, 0.68, 6.24], [5.77, 10.39, 4.66], [12.65, 1.99, 8.58], [11.24, 5.23, 9.98], [6.94, 9.85, 10.63], [7.77, 2.36, 8.82], [1.6, 4.94, 12.91], [1.2, 1.27, 5.98], [12.39, 3.15, 4.99], [0.21, 3.45, 1.89], [5.92, 7.61, 7.39], [10.77, 3.03, 1.26], [7.11, 8.8, 1.71], [2.13, 1.66, 10.24], [10.32, 2.47, 12.05], [13.14, 12.79, 7.45]]}}, "density": {"method": "The volume that VASP's r²SCAN+rVV10 gave after the learned potential's quench.", "known_error": "It was about 4% under the measured density in 32 chalcogenide glasses and films.", "g_per_cm3": 5.89}, "thermal_conductivity": {"method": "Calculated by the harmonic theory of Allen and Feldman, in r²SCAN+rVV10 without spin, by our plane-wave PAW DFT code. That relaxed the cell's atoms again at its volume, to 0.003 eV/Å, and found its force constants by perturbation theory, at 300 eV and Γ. They were interpolated to 4×4×4 wavevectors. The long-ranged forces of the Born charges are left out in this cell, where the filled and empty levels at that k-point, which may be a defect's, lie within 0.5 eV, and the levels there are smeared by 0.05 eV. A mode's diffusivity sums its couplings to the others by the heat flux, and we gave that sum's delta function a Gaussian's standard deviation of 0.34 meV, which is four spacings of the lower half of the modes. The modes have Bose–Einstein statistics, and the structure is frozen at every temperature. Anharmonicity, the long free paths of sound waves, any electrons' heat and a film's interfaces are left out.", "known_error": "It usually reads low, and it failed its check on changes. For about 35 chalcogenide glasses and films at room temperature, it gave a median of about 0.75 of the measured value, and 0.6 to 1.15 for eight in ten. Most bulk selenides read about 0.7, as did Ge₂Sb₂Te₅, the best-measured film, while one laboratory's films and two Te-rich glasses mostly read high. It followed the changes among bulk Ge–Ga–Se glasses, but among like tellurides it did worse than assuming none. Other temperatures are unchecked, and many such glasses soften or crystallise below 600 K.", "at_300_k_w_per_m_k": 0.179, "along_x_y_and_z_at_300_k_w_per_m_k": [0.164, 0.195, 0.178], "by_temperature_w_per_m_k": {"100 K": 0.164, "150 K": 0.173, "200 K": 0.176, "250 K": 0.178, "300 K": 0.179, "400 K": 0.18, "500 K": 0.18, "600 K": 0.181}}, "notes_on_the_results": {"remarks": ["5 of the 6 melts showed Bragg peaks at first, and ended amorphous only when cooled again, faster.", "1 of the 6 melts ended with crystallites or stacked layers, and is left out."]}, "run_times": ["r²SCAN+rVV10 relaxation, perturbation theory and Allen–Feldman sums in our DFT code (100 atoms): 985 s on 16 vCPUs (AMD EPYC)."]}